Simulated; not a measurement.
{"formula": "CsLiPbBr4", "space_group": "P2_1/m", "property": "refractive index and optical absorption", "method": {"name": "r²SCAN+rVV10 by independent particles, moved to HSE06's gap, without excitons, local fields, phonons or spin–orbit coupling", "program": "dft", "known_error": "In our tests on 54 crystals with direct gaps over 1.2 eV, it missed the refractive index measured below the gap by 3% on average, while Abbe numbers were about a quarter too high, and absorption near the edge was often only half the measured."}, "notes": ["If p, d or f levels of Pb form a band edge, spin–orbit coupling mixes them, which can brighten a weak or forbidden transition, though not one that parity forbids, and can shrink the spread between polarisations.", "The onsets share the error of HSE06's gap. In our tests on ten halides of Tl or Pb, HSE06 without spin–orbit coupling missed the measured gap by 0.3 eV on average, either way.", "If this is a halide perovskite, its gap with the coupling is far too narrow: in our tests by 0.5 eV with germanium, and in static cubic cells by 1.1 to 2.1 with tin and 1.5 with lead.", "Coordinates of k are in the reciprocal axes of the conventional cell.", "The remaining notes are on the crystal's structure and ground state.", "Without spin–orbit coupling, the gap in r²SCAN+rVV10 of a halide of Tl or Pb is typically about 10% too narrow.", "With spin–orbit coupling a gap in r²SCAN+rVV10 is usually too narrow, so it needn't be nearer the real one than the gap without."], "caution": "Some of these results are doubtful; see the notes after them.", "structure": {"cell": {"a": 6.832, "b": 7.347, "c": 9.822, "beta": 111.6}, "sites": [["Cs", "2e", 0.2438, 0.25, 0.4396], ["Li", "2e", 0.7087, 0.25, 0.8167], ["Pb", "2e", 0.2763, 0.25, 0.9517], ["Br", "2e", 0.9003, 0.25, 0.6506], ["Br", "2e", 0.9371, 0.25, 0.073], ["Br", "4f", 0.4644, 0.509, 0.7833]], "relaxed_in": "r²SCAN+rVV10", "starting_structure": "a calculated one from the Alexandria database"}, "values": {"refractive_index_at_long_wavelengths": 1.95, "electronic_permittivity": 3.79, "refractive_index_at_589_nm": 2.01, "refractive_index_at_589_nm_by_polarisation": {"along b": 1.96, "nearly perpendicular to the bc plane": 2.01, "at 3° from c": 2.06}, "birefringence_at_long_wavelengths": 0.089, "birefringence_at_589_nm": 0.098, "abbe_number": 20, "onset_of_direct_absorption_at_1_per_μm_eV": 4.43, "onset_above_band_gap_eV": 0.05, "onset_of_direct_absorption_at_10_per_μm_eV": 4.71, "direct_absorption_at_589_nm_per_μm": 0, "efficiency_of_an_ideal_solar_cell_0.5_μm_thick_by_direct_absorption_percent": 0.0}, "ground_state": {"method": "r²SCAN+rVV10", "program": "dft", "energy_above_hull_meV_per_atom": 31, "magnetic_order": "none"}, "notes_on_the_results": {"notes": ["Every transition is moved up by 0.53 eV, which makes the least direct gap 4.43 eV, as in HSE06. The band gap in HSE06 is 4.38 eV, and without phonons nothing is absorbed between the two.", "The transition across r²SCAN+rVV10's least direct gap, at a point near k = (0, 0.33, 0.5), is weak: its Kane energy 2|p|²/m is 0.64 eV, as a mean over polarisations. The first transition at that point whose mean Kane energy is 1 eV or more lies 0.61 eV higher.", "Some polarisation reaches 1 per μm at 4.43 eV, and at 4.64 eV all of them do, a spread of 0.22 eV. The first polarisation lies along b and the last at 39° from c, 90° apart.", "Up to 11 eV, the mean ε₂, smoothed by 0.1 eV, has a peak of 7.1 at 5.7 eV.", "Spin–orbit coupling, which is left out, narrows the least direct gap by 0.70 eV, and may move the onsets by as much."]}, "run_times": {"this_property": ["HSE06 single point with band energies (14 atoms, 12 k-points, bands at 10 k-points): 23 s on 16 vCPUs (Intel Xeon).", "r²SCAN+rVV10 single point with independent-particle optics (14 atoms, 36 k-points, 134 bands, k·p interpolation between the k-points): 90 s on 4 vCPUs (Intel Xeon).", "r²SCAN+rVV10 single point with independent-particle optics (14 atoms, 36 k-points, 1 k-point for the optics, 38 empty bands): 56 s on 4 vCPUs (Intel Xeon).", "Together these used 16 vCPU-minutes."]}}